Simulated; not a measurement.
{"formula": "Hf2NbAl", "space_group": "P4/mmm", "property": "optical response and colour of a metal", "method": {"name": "r²SCAN", "program": "dft", "known_error": "In our tests on 21 metals, its reflectance near 633 nm missed the measured one by 4 percentage points in the median, but by 19 to 28 in copper, TiN and AuAl₂, and in an earlier test by 38 in VN."}, "notes": ["The spectrum is that of independent particles, without local fields or spin–orbit coupling. The free electrons' damping isn't calculated, but taken as 0.1 eV. The transitions between bands are smeared by 0.1 eV, and their lifetimes, which would smooth peaks and dips, are left out.", "A reflectance is a flat surface's at normal incidence, and the colour is that of its mirror reflection in daylight. They and ε are means over polarisations. The film is free-standing and has that mean ε, and the sunlight is AM1.5G. The sphere is far smaller than the wavelength, and a value for a range is a mean over photon energy. The dip is the lowest clear local minimum from 390 to 750 nm, and its place is only rough.", "These are the figures of the magnetic order that is given, and can change much with that order. The plasma energy and colour can be far off if the moments are false. Its magnetic order, with its orbitals, has less symmetry than the structure, and so adds to any difference between polarisations. Domains, or warmth, would average that part out.", "The lowest plasmon is taken as the first energy at which ε₁ rises through zero with an ε₂ under 2, or under 5 if that zero is sharp. The strongest peak of energy loss can lie far higher. Over 8 eV ε₁ often grazes zero, so the plasmon can be many eV wide, and another zero could have counted. Its energy hasn't been tested against measurement.", "The remaining notes are on the crystal's structure and ground state.", "r²SCAN can give a metal moments that are too large, or that the real one lacks, and can choose the wrong order."], "caution": "The crystal's structure or ground state is in some doubt; see the notes after the results.", "structure": {"cell": {"a": 4.435, "c": 3.93}, "sites": [["Hf", "2e", 0, 0.5, 0.5], ["Nb", "1a", 0, 0, 0], ["Al", "1c", 0.5, 0.5, 0]], "relaxed_in": "r²SCAN", "starting_structure": "a calculated one from the Alexandria database"}, "values": {"unscreened_plasma_energy_of_free_electrons_eV": 3.77, "least_unscreened_plasma_energy_over_polarisations_eV": 3.35, "polarisation_of_plasmon_and_onset": "along c", "lowest_plasmon_eV": 17.17, "interband_onset_eV": null, "reflectance_percent": {"450 nm": 57, "550 nm": 53, "633 nm": 56, "650 nm": 56}, "permittivity_at_633_nm": {"ε1": -0.38, "ε2": 23}, "dip_in_reflectance": {"wavelength_nm": 390, "reflectance_percent": 48}, "interband_ε2": {"0.5 eV": 59, "0.75 eV": 43, "1 eV": 39, "1.25 eV": 34, "1.5 eV": 29, "2 eV": 22, "3 eV": 15, "5 eV": 7.8}, "plasmonic_quality_−ε1/ε2_at_633_nm": 0.02, "colour_CIELAB": {"L*": 79, "a*": 1, "b*": -2, "C*": 2}, "sunlight_absorbed_by_an_opaque_piece_percent": 41, "daylight_through_a_10_nm_film_percent": 21, "width_of_hyperbolic_range_eV": 0.0, "absorption_of_a_small_sphere_in_water_um2_per_um3": {"400 to 700 nm": 13, "700 to 1350 nm": 4.4}, "mean_interband_ε2_from_800_to_2500_nm": 39}, "ground_state": {"method": "r²SCAN", "program": "dft", "energy_above_hull_meV_per_atom": 46, "magnetic_order": "antiferromagnetic"}, "notes_on_the_results": {"notes": ["The free electrons' plasma energy is 3.77 eV (3.4 across c and 4.4 along c). The plasmon is given for light polarised along c, where the crystal conducts best. That polarisation's ε₁ first rises through zero at 1.29 eV, but with an ε₂ of 30 that is too damped to count as a plasmon. The lowest zero that is sharp, or has little loss, is the plasmon at 17.17 eV.", "For light polarised along c, the ε₂ of the transitions between bands is already over 1 at 0.3 eV, the lowest energy that is looked at, so no onset is given. A clear window, in which it stays under 1 just above the plasmon, is looked for only where the plasmon lies under 5 eV.", "At 633 nm, by axis, ε is 2.7 + 20i across c and −6.6 + 27i along c. Depending on the polarisation, it reflects 52% across c and 63% along c, a contrast of 12 points by the unrounded values.", "The absorption of a small sphere of it in water has no strong, clear peak between 0.5 and 5 eV, but rises to 66 μm² per μm³ by 5 eV. The sphere's plasmon needs ε₁ near −3.5 and a small ε₂.", "From 1.68 eV to 2.64 eV, ε₁ is negative for one polarisation and positive for another, and that is the widest of several such stretches. But to count as hyperbolic it has to be larger in size than ε₂ in both, and no such range is 0.05 eV wide. Within that stretch it comes nearest at 2.10 eV, where ε is 5.1 + 21i across c and −6.0 + 21i along c.", "The remaining notes are on the crystal's structure and ground state.", "Another structure of this formula, one built by analogy with a form of Ti₂NbAl, in space group Cmcm, lies 21 meV per atom below the crystal.", "In its magnetic order, a distortion strains the crystal by up to 0.5%, which is averaged out in the structure that is given."]}, "run_times": {"this_property": ["r²SCAN single point with independent-particle optics (8 atoms, 1,458 k-points, 145 bands, k·p interpolation between the k-points, spin-polarised): 2.5 min on 16 vCPUs (Intel Xeon)."]}}